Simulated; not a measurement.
{"formula": "Sr3Si2As4", "space_group": "C2/c", "property": "point defect", "of": {"defect": "O on As's site", "site": ["As", "8f", 0.245, 0.4334, 0.2523]}, "method": {"name": "HSE06 supercell at one k-point, with the atoms held where r²SCAN+rVV10 left them after a search in PBEsol, and corrected for its size", "program": "VASP 6.6.1, with our DFT code for the band gap and the permittivities, and pydefect 0.10.1 for the correction", "known_error": "Twenty donors' levels were 0.13 eV from measured ones on average, but the eight deeper than 0.1 eV were 0.3 off and the worst 1.2."}, "notes": ["Charges from +1 to −1 were calculated, in a supercell of 54 atoms whose images lie 10.5 Å apart. There, at one mean-value k-point, away from Γ, VASP relaxed eleven defect structures with PBEsol, and then, with r²SCAN+rVV10, the best at each charge that the defect held. A relaxation stops, often at its first step in the second functional, once it is predicted to gain under 4 meV more in the first or 8 meV in the second, and that gain is counted. One that runs out of steps may have up to 50 meV left. The size correction (after Kumagai and Oba) uses a static permittivity of 13.2 to 15.1 by axis. Of two sites it is on the one that is lowest at a charge of +1, by 0.23 eV in PBEsol. Its other charges were started only there, and on another site its levels may differ.", "Only the nearest neighbours are listed, so longer bonds may be left out.", "A shallow level's depth isn't the hybrid's own, since the model takes its mass and permittivity from the study in r²SCAN.", "The remaining notes are on the crystal's structure and ground state.", "The gap in r²SCAN+rVV10 is typically 20 to 30% too narrow, by our tests."], "caution": "Some of these results are doubtful; see the notes after them.", "values": {"host_band_gap_eV": 1.49, "stable_charges": [1, 0], "transition_levels": [{"charges": "+1/0", "above_valence_band_eV": 1.47, "below_conduction_band_eV": 0.03, "kind": "shallow donor"}]}, "structure": {"cell": {"a": 9.197, "b": 16.824, "c": 7.373, "beta": 122.49}, "sites": [["Sr", "4e", 0, 0.0582, 0.25], ["Sr", "4e", 0, 0.5655, 0.25], ["Sr", "4e", 0, 0.8136, 0.25], ["Si", "8f", 0.1514, 0.3209, 0.3441], ["As", "8f", 0.245, 0.4334, 0.2523], ["As", "8f", 0.2467, 0.1968, 0.2816]], "relaxed_in": "r²SCAN+rVV10", "starting_structure": "a measured one from the Crystallography Open Database"}, "ground_state": {"method": "r²SCAN+rVV10", "program": "our DFT code", "energy_above_hull_meV_per_atom": 0, "magnetic_order": "none"}, "notes_on_the_results": {"notes": ["VASP then ran HSE06 on three of the defect's structures and on the perfect cell, with the atoms held. Those are the states that were stable in r²SCAN or might become so, and the hybrid hasn't tested any other charge. The valence-band top is the perfect cell's highest level, moved by r²SCAN's step from its k-point to the true top, and the gap of 1.5 eV is HSE06's by our DFT code.", "As the Fermi level rises through the gap, the defect's charge goes from +1 to 0. (+1/0) is shallow: no deeper state of its electron was found, and a hydrogen-like model with a calculated band mass of 0.41 free-electron masses binds it by roughly 0.027 eV. No negative state was found to be stable in the gap (though the crossing (+1/−1) lies only 0.29 eV inside the conduction band).", "Counting from the valence-band top, the study from r²SCAN+rVV10's energies, in the same gap, has (+1/0) shallow, about 0.027 eV from the conduction-band bottom by a hydrogen-like model.", "At a charge of +1, it has 1 Si at 1.66 Å, where As had 1 Si at 2.33 Å, and lies 0.9 Å off the site.", "In HSE06 some of the charge is in a band at a charge of 0, so that state is left out.", "These further numbers aren't settled. A state at a charge of 0 isn't counted, since some of the charge is in a band. If it is counted, then by HSE06's own states, at +1, 0 and −1, (+1/0) lies 0.20 eV inside the conduction band. The energy of so spread an electron depends on the cell. At its one k-point, the perfect crystal's lowest empty level lies 0.45 eV above the conduction-band bottom, and the electron gains up to 0.09 eV by exchange with itself."]}, "run_times": {"this_property": ["Our DFT code, r²SCAN single point (18 atoms, 3×3×3 k-mesh): 10 s on 4 vCPUs (AMD EPYC).", "Our DFT code, r²SCAN single point (18 atoms, 90 k-points): 10 s on 16 vCPUs (AMD EPYC).", "Our DFT code, r²SCAN single point with band energies (18 atoms, 3×3×3 k-mesh, bands at 66 k-points): 15 s on 16 vCPUs (AMD EPYC).", "Our DFT code, r²SCAN single point with band energies, 2 runs (18 atoms): 11 s (3×3×3 k-mesh, bands at 5 k-points) and 20 s (40 k-points, bands at 4 k-points) on 4 vCPUs (AMD EPYC).", "Our DFT code, HSE06 single point with band energies (18 atoms, 36 k-points, bands at 5 k-points): 3.0 min on 32 vCPUs (AMD EPYC).", "Our DFT code, r²SCAN DFPT Γ-point phonons, permittivity and Born charges with their ground state (18 atoms, 48 k-points, further k-points of its own for the field's response): 3.0 min on 16 vCPUs (AMD EPYC).", "pydefect, finite-size charge corrections, 15 runs: 2 to 5 s each on 4 vCPUs, summing to 51 s.", "Its runs, timed or not, include those on the perfect crystal, and the semilocal search for the defect's structures."]}}